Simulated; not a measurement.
{"title": "Co-reactant's ligand exchange, on α-cristobalite SiO₂(101) with 4.9 single silanols per nm²: first GeI₄ binds at O–H and loses I as HI; and in this step NH₃ replaces the grafted group's I with NH₂, releasing HI", "sort": "co-reactant's ligand exchange", "process": "Steps of this sort occur in a co-reactant's half-cycle of atomic layer deposition. These molecules and this surface are one of many combinations that were calculated for comparison, and need not be a working process.", "equation": "O–GeI₃* + NH₃ → O–GeI₂(NH₂)* + HI", "notation": "A star marks what is bound to the surface. The atoms before a grafted atom count the surface's hydrogens that its ligands have taken, and it may be bonded to more.", "surface": "α-cristobalite SiO₂(101) with 4.9 single silanols per nm², carrying the product of O–H* + GeI₄ → O–GeI₃* + HI. Its Ge atom is bonded to one O of the face's own", "molecules": ["GeI₄, germanium tetraiodide", "NH₃, ammonia", "HI, hydrogen iodide"], "series": [{"series": "on α-cristobalite SiO₂(101) with 4.9 single silanols per nm²: first MI₄ binds at O–H and loses I as HI; and in this step NH₃ replaces the grafted group's I with NH₂, releasing HI", "what_changes": "the central atom M", "here": "Ge"}, {"series": "on α-cristobalite SiO₂(101) with 4.9 single silanols per nm²: first GeL₄ binds at O–H and loses L as HL; and in this step NH₃ replaces the grafted group's L with NH₂, releasing HL", "what_changes": "the ligand L", "here": "I"}, {"series": "on α-cristobalite SiO₂(101) with 4.9 single silanols per nm²: first GeI₄ binds at O–H and loses I as HI; and in this step HY replaces the grafted group's I with Y, releasing HI", "what_changes": "the molecule HY", "here": "NH₃"}], "method": {"slab": "The slab was cut from the bulk crystal, with two sheets of tetrahedra. Its lowest layers are held at the bulk's places, and their cut bonds are capped with H. Its top was annealed with the learned potential PET-MAD-S 1.6, and r²SCAN+rVV10 then chose among several forms. The cell has r²SCAN+rVV10's own lattice constants. For this record DFT relaxed all but the 40 held atoms of the slab's 115 (GeSi₃₂H₁₅O₆₄I₃), in a periodic cell of 12.86 by 12.86 Å at 99° (1.63 nm²) that is 25 Å high. Any DFT that went into making the slab beforehand, as for its lattice constants, was done in our DFT code, another plane-wave PAW code.", "dft": "Plane-wave PAW DFT in VASP 6.6.1, with a cutoff of 500 eV, the Γ point alone, Gaussian smearing of 0.01 eV and a dipole correction. Each gas is one molecule in a box, at the same cutoff. The PAW datasets are VASP's Ge_d, H_GW, I, N_GW_new, O_GW_new and Si, whose projectors are applied in real space on slabs. Structures were converged on r²SCAN+rVV10's own forces, to 0.03 eV/Å unless a doubt says otherwise, by our optimiser, in which a learned potential only chooses the next point. Each energy is then a single point from a fresh start, with its total moment held at a whole number. Where a closed shell on a slab had orbitals that polarise easily, or a narrow gap, a start with opposed moments was tried too, and a triplet if that won, if the gap was narrow or, in r²SCAN+rVV10, if one atom had filled and empty levels close together. A molecule with a small gap was tried at other total moments. Other methods began from r²SCAN+rVV10's moments, and on a slab kept an open shell's total. The lowest state is given, and that search can miss a lower one. The values in HSE06-D3(BJ), rev-vdW-DF2 and RPBE are such single points on r²SCAN+rVV10's structures, and not those methods' own minima or saddles. RPBE has no dispersion term, so can put a state that dispersion binds, as it does a large adsorbed molecule, far too high. Short launches in RPBE start each run, seed its spins, and print the charges of r²SCAN+rVV10's orbitals, which they then hold still. Their energies and forces, of which VASP can warn, aren't used.", "search": "Paths were searched with the potential PET-MAD (PET-MAD-S 1.6, learned from r²SCAN without spin), with D3(BJ) added. From 9 choices of reacting atoms it relaxed 213 poses with the bonds half made, tried to climb from 34 of them to saddles, and drove the bonds from 20 other starts, and found 30 paths, repeats included. The choices were of these sorts: at the grafted Ge, with the molecule's hydrogen going straight to the I; at the grafted Ge, with the molecule's proton passed on by an OH bonded to one Si. A second learned potential made 170 further searches for saddles and relaxed 200 poses of the adsorbed gas. The path that is given began as the second potential's proposal. 10 of the lowest paths were then tried in DFT. The record gives one that runs downhill from the gas if there is one, and otherwise the lowest, preferring those without side reactions. Each saddle has a negative curvature in DFT, and was followed down on both sides. A lower path, or another reaction altogether, may exist. Any barrier between the gas and the path's start wasn't searched for in DFT.", "clusters": "A value “on a cluster” is the slab's in HSE06-D3(BJ), plus the named method's less HSE06-D3(BJ)'s on H8GeI3NO2Si, which is cut from each structure around the reacting atoms, with H on its 4 cut bonds. A gas is its own cluster. Those runs are PySCF's, all-electron and scalar-relativistic (X2C), with density fitting and no counterpoise correction. The functionals are in x2c-TZVPPall with added diffuse functions, and the VV10 and rVV10 terms are evaluated on densities that were converged without them. CCSD(T) is on restricted Hartree–Fock orbitals in x2c-TZVPPall, with a frozen core, and without the empty natural orbitals that MP2 and HSE06 hardly fill. MP2 adds those orbitals and the step to x2c-QZVPPall with diffuse functions, without extrapolating. Whatever the cluster leaves out, such as most of a molecule's binding by dispersion, stays the hybrid's. As a test of the cut, the change from r²SCAN+rVV10 to HSE06-D3(BJ) in the barrier differs by 0.03 eV between cluster and slab, or 4% of that value. In six other cases, ωB97M-V's values on a cluster lay a mean 0.07 eV (6%) from its values on the whole slab in our DFT code, mostly binding more, and 0.19 eV (25%) for one adsorption.", "zero_point_terms": "They are harmonic, from the vibrations of 12 atoms at and around the reacting bonds, with all the others held. Each is for r²SCAN+rVV10's own states, and needn't suit a method whose value is between others. DFT's are from central differences of 0.03 Å, which soften the turning of an X–H, so that a free H₂'s or HF's reads up to about 200i cm⁻¹. "}, "known_errors": ["This sort of step missed our check against measurements. Against 4 measured apparent activation energies, of silanes with silica's OH and of water with Al–CH₃, with zero-point terms added, r²SCAN+rVV10 was off by 0.27 eV on average (31% of their mean size), and too low in 2. On the same structures the error was 0.26 eV (30%) in HSE06-D3(BJ), 0.28 eV (33%) in rev-vdW-DF2, 0.48 eV (56%) in RPBE. Of 5 differences over 0.3 eV between those cases, r²SCAN+rVV10 had the right sign in 3, and was off by 0.45 eV (55%) on average. One reference was measured in supercritical CO₂, and one is our slope through two measured rates. No barrier of a metal precursor, or on a nitride, was checked. As a rough test of energies, one molecule's ligand exchanges in r²SCAN+rVV10 released this share of a whole cycle's measured heat, which includes the film's condensation: 72% for Al₂O₃. These checks, and any counts of repeated searches, are from calculations in our DFT code, another code. On our DFT code's structures for 81 cases, VASP's barriers and energies differed from that code's by a mean 0.016 eV in r²SCAN+rVV10 (1.4% of their mean size), by 0.009 eV or less in HSE06-D3(BJ) and RPBE (under 1%), and by 0.031 eV in rev-vdW-DF2 (3%). In the 38 quickest of 64 cases that were repeated whole, r²SCAN+rVV10's values differed by a median 0.013 eV (1%). But three of those searches ended with another path or site, and had values up to fourfold, or 1.5 eV, apart.", "In 97 random steps of this kind, searched with one potential, a second search with twice the tries found a path more than 0.1 eV lower, or one with no barrier, in 16, where barriers averaged 0.9 eV. Three slower ones hadn't ended, and neither search can find a mechanism that wasn't among its routes.", "In our DFT code, a finer k-mesh moved barriers and reaction energies by under 0.01 eV on average (under 1%), and by 0.17 eV at most.", "Energies are electronic ones, extrapolated to no smearing, with no zero-point, thermal or entropy terms and no spin–orbit coupling. They hold for this slab and coverage, and the slab's size wasn't varied for this case."], "reacting_bonds": {"site_and_mechanism": "at the grafted Ge, with the molecule's proton passed on by an OH bonded to one Si", "bonds_to_form": ["Ge112–N116", "H117–O105", "H102–I114"], "bonds_to_break": ["N116–H117", "O105–H102", "Ge112–I114"]}, "outcome": "Two saddles were found on the path. The path's largest rise is from the adsorbed complex to the products apart.", "values": [{"quantity": "barrier", "definition": "The energy of saddle 2 less that of the adsorbed complex. It's the path's largest rise from a minimum to a later saddle. The path itself starts 0.15 eV above the latter, and no barrier between those two was calculated.", "eV": {"r²SCAN+rVV10": 0.74, "CCSD(T) on a cluster": 0.78, "HSE06-D3(BJ)": 0.77, "rev-vdW-DF2": 0.79, "RPBE": 0.9, "ωB97M-V on a cluster": 0.81}, "agreement": "The slab's 3 methods with dispersion span 0.05 eV, or 7% of r²SCAN+rVV10's value.", "zero_point_term_to_add_eV": {"r²SCAN+rVV10": -0.14}}, {"quantity": "saddle's energy from the gas", "definition": "The energy of saddle 2 less that of the reactants apart. It's negative where the saddle lies below the gas's level.", "eV": {"r²SCAN+rVV10": 0.01, "CCSD(T) on a cluster": 0.14, "HSE06-D3(BJ)": 0.06, "rev-vdW-DF2": 0.08, "RPBE": 0.55, "ωB97M-V on a cluster": 0.15}, "agreement": "The slab's 3 methods with dispersion agree on the sign, and span 0.07 eV.", "zero_point_term_to_add_eV": {"r²SCAN+rVV10": -0.05}}, {"quantity": "reverse barrier, out of an earlier well", "definition": "The energy of saddle 1 less that of intermediate 2. It's the largest such rise on the way back from the path's end. Intermediate 2 comes before the step's own change is complete, and from the path's end back to it the largest rise is only 0.01 eV in r²SCAN+rVV10.", "eV": {"r²SCAN+rVV10": 0.26, "CCSD(T) on a cluster": 0.3, "HSE06-D3(BJ)": 0.29, "rev-vdW-DF2": 0.2, "RPBE": 0.2, "ωB97M-V on a cluster": 0.28}, "agreement": "The slab's 3 methods with dispersion span 0.09 eV, or 35% of r²SCAN+rVV10's value.", "zero_point_term_to_add_eV": {"r²SCAN+rVV10": 0.0}}, {"quantity": "largest rise", "definition": "Each method's own largest rise from one state to a later one, between the reactants and the products, among the states that it calculated. In r²SCAN+rVV10 it's from the adsorbed complex to the products apart.", "eV": {"r²SCAN+rVV10": 1.15, "CCSD(T) on a cluster": 1.08, "HSE06-D3(BJ)": 1.26, "rev-vdW-DF2": 1.17, "RPBE": 0.9, "ωB97M-V on a cluster": 1.14}, "agreement": "The slab's 3 methods with dispersion span 0.11 eV, or 10% of r²SCAN+rVV10's value.", "zero_point_term_to_add_eV": {"r²SCAN+rVV10": -0.15}}, {"quantity": "adsorption energy", "definition": "The energy of the adsorbed complex less that of the reactants apart. It's negative where the gas binds, before it reacts. Only places near the reacting sites were searched.", "eV": {"r²SCAN+rVV10": -0.73, "CCSD(T) on a cluster": -0.64, "HSE06-D3(BJ)": -0.7, "rev-vdW-DF2": -0.71, "RPBE": -0.36, "ωB97M-V on a cluster": -0.66}, "agreement": "The slab's 3 methods with dispersion agree on the sign, and span 0.03 eV, or 4% of r²SCAN+rVV10's value. RPBE, without dispersion, has the same sign as r²SCAN+rVV10.", "zero_point_term_to_add_eV": {"r²SCAN+rVV10": 0.09}}, {"quantity": "reaction energy", "definition": "The energy of the products apart less that of the reactants apart. It's negative where the step releases energy. The surface after was relaxed from this path's end, and may not be in its lowest form.", "eV": {"r²SCAN+rVV10": 0.42, "CCSD(T) on a cluster": 0.44, "HSE06-D3(BJ)": 0.56, "rev-vdW-DF2": 0.46, "RPBE": 0.49, "ωB97M-V on a cluster": 0.48}, "agreement": "The slab's 3 methods with dispersion agree on the sign, and span 0.14 eV, or 33% of r²SCAN+rVV10's value. RPBE, without dispersion, has the same sign as r²SCAN+rVV10.", "zero_point_term_to_add_eV": {"r²SCAN+rVV10": -0.06}}, {"quantity": "reaction energy before anything leaves", "definition": "The energy of the path's end less that of the reactants apart.", "eV": {"r²SCAN+rVV10": 0.0, "CCSD(T) on a cluster": 0.05, "HSE06-D3(BJ)": 0.04, "rev-vdW-DF2": 0.07, "RPBE": 0.51, "ωB97M-V on a cluster": 0.07}, "agreement": "The slab's 3 methods with dispersion span 0.07 eV.", "zero_point_term_to_add_eV": {"r²SCAN+rVV10": -0.02}}, {"quantity": "desorption energy of what leaves", "definition": "The energy of the products apart less that of the path's end. It includes the surface's relaxation afterwards, and no barrier to it was searched for.", "eV": {"r²SCAN+rVV10": 0.42, "CCSD(T) on a cluster": 0.39, "HSE06-D3(BJ)": 0.52, "rev-vdW-DF2": 0.39, "RPBE": -0.02, "ωB97M-V on a cluster": 0.41}, "agreement": "The slab's 3 methods with dispersion agree on the sign, and span 0.13 eV, or 31% of r²SCAN+rVV10's value.", "zero_point_term_to_add_eV": {"r²SCAN+rVV10": -0.04}}], "rate_constants": {"about": "log₁₀ of rates in s⁻¹ over one saddle at one site, by harmonic transition-state theory. Each takes its method's energies, and r²SCAN+rVV10's quantum vibrations of the atoms that the zero-point terms cover, with those under 50 cm⁻¹ raised to that. The spread is that of the methods with dispersion. It isn't the whole error, since tunnelling, other paths, anharmonic motion and the other atoms' entropy are left out. None is given where a barrier is too low for the theory, or from a molecule that the method binds by under 3kT. They haven't been checked against measurements, and aren't rates of growth or etching.", "tables": [{"of": "From the gas over saddle 2. It's for a free site and an ideal gas at 1 Torr, and holds while adsorbed molecules mostly desorb again. None is given where they would mostly fill the site. The products lie above this saddle, so the whole step can be far slower.", "rates": [{"celsius": 100, "log10_per_second": {"r²SCAN+rVV10": 2.2, "CCSD(T) on a cluster": 0.3, "HSE06-D3(BJ)": 1.4, "rev-vdW-DF2": 1.1, "RPBE": -5.1, "ωB97M-V on a cluster": 0.2}, "spread_in_decades": 2.0}, {"celsius": 200, "log10_per_second": {"r²SCAN+rVV10": 1.9, "CCSD(T) on a cluster": 0.4, "HSE06-D3(BJ)": 1.3, "rev-vdW-DF2": 1.1, "RPBE": -3.8, "ωB97M-V on a cluster": 0.4}, "spread_in_decades": 1.5}, {"celsius": 300, "log10_per_second": {"r²SCAN+rVV10": 1.8, "CCSD(T) on a cluster": 0.5, "HSE06-D3(BJ)": 1.2, "rev-vdW-DF2": 1.1, "RPBE": -3.0, "ωB97M-V on a cluster": 0.5}, "spread_in_decades": 1.3}, {"celsius": 400, "log10_per_second": {"r²SCAN+rVV10": 1.7, "CCSD(T) on a cluster": 0.6, "HSE06-D3(BJ)": 1.2, "rev-vdW-DF2": 1.1, "RPBE": -2.4, "ωB97M-V on a cluster": 0.6}, "spread_in_decades": 1.1}]}, {"of": "From the adsorbed complex over saddle 2. The molecule can desorb instead, so this doesn't rank gases by how readily they react. The products lie above this saddle, so the whole step can be far slower.", "rates": [{"celsius": 100, "log10_per_second": {"r²SCAN+rVV10": 3.3, "CCSD(T) on a cluster": 2.6, "HSE06-D3(BJ)": 2.9, "rev-vdW-DF2": 2.5, "RPBE": 1.1, "ωB97M-V on a cluster": 2.3}, "spread_in_decades": 1.0}, {"celsius": 200, "log10_per_second": {"r²SCAN+rVV10": 4.9, "CCSD(T) on a cluster": 4.4, "HSE06-D3(BJ)": 4.6, "rev-vdW-DF2": 4.3, "RPBE": 3.1, "ωB97M-V on a cluster": 4.1}, "spread_in_decades": 0.8}, {"celsius": 300, "log10_per_second": {"r²SCAN+rVV10": 5.9, "CCSD(T) on a cluster": 5.5, "HSE06-D3(BJ)": 5.7, "rev-vdW-DF2": 5.4, "RPBE": 4.5, "ωB97M-V on a cluster": 5.3}, "spread_in_decades": 0.6}, {"celsius": 400, "log10_per_second": {"r²SCAN+rVV10": 6.7, "CCSD(T) on a cluster": 6.3, "HSE06-D3(BJ)": 6.4, "rev-vdW-DF2": 6.3, "RPBE": 5.4, "ωB97M-V on a cluster": 6.1}, "spread_in_decades": 0.6}]}, {"of": "Backwards from intermediate 2 over saddle 1.", "rates": [{"celsius": 100, "log10_per_second": {"r²SCAN+rVV10": 8.7, "CCSD(T) on a cluster": 8.1, "HSE06-D3(BJ)": 8.3, "rev-vdW-DF2": 9.6, "RPBE": null, "ωB97M-V on a cluster": 8.5}, "spread_in_decades": 1.5}, {"celsius": 200, "log10_per_second": {"r²SCAN+rVV10": 9.5, "CCSD(T) on a cluster": 9.0, "HSE06-D3(BJ)": 9.2, "rev-vdW-DF2": 10.2, "RPBE": null, "ωB97M-V on a cluster": 9.3}, "spread_in_decades": 1.2}, {"celsius": 300, "log10_per_second": {"r²SCAN+rVV10": 10.0, "CCSD(T) on a cluster": 9.7, "HSE06-D3(BJ)": 9.7, "rev-vdW-DF2": 10.6, "RPBE": null, "ωB97M-V on a cluster": 9.9}, "spread_in_decades": 0.9}, {"celsius": 400, "log10_per_second": {"r²SCAN+rVV10": 10.4, "CCSD(T) on a cluster": 10.1, "HSE06-D3(BJ)": 10.2, "rev-vdW-DF2": 10.9, "RPBE": null, "ωB97M-V on a cluster": 10.3}, "spread_in_decades": 0.8}]}]}, "notes": ["Where two minima follow each other on the path, the saddle between them wasn't located. They can differ in conformation or in bonding.", "A separate search over sites and conformers found no product of this equation alone that lies more than 0.05 eV below this path's.", "HSE06-D3(BJ)'s exact exchange is on VASP's coarser grid (PRECFOCK = Fast). "], "states": {"about": "All of these are r²SCAN+rVV10's, unless a key names another method. An atom's number is its place in the cell, and a bonded neighbour is any atom within about 1.3 times the sum of the covalent radii, which at a saddle can be a mere contact. Energies count from the surface before the step, with any arriving gas far away. An imaginary wavenumber is from DFT's curvature along a direction that the optimiser's model gave, so its size is roughly a lower limit. Stiff vibrations are the harmonic ones above 1300 cm⁻¹, of the atoms around the reacting bonds alone. A slab's gap and edges are those of the whole thin slab at its k-points, surface states and underside included, so they aren't the material's own. Where a molecule has no bound empty level, its LUMO is a state of its box. The dipole is the whole cell's, and is positive where its positive end is on top. Bader's charges are from VASP's smooth valence density, in basins that critic2 found, and in tests lay up to 0.23 e from those of our DFT code (about 6% of Si's, and 10% of H's). ", "in_order": [{"state": "the surface before the step", "is": "a minimum", "lengths_Å": {"H102–I114": 2.82, "O105–H102": 0.96, "Ge112–I114": 2.54}, "stiff_vibrations_per_cm": [3749], "bonded_neighbours_Å": {"H102": "O105 0.96", "O105": "H102 0.96, Si81 1.63", "I114": "Ge112 2.54"}, "bader_charges_e": {"H102": 0.65, "O105": -1.47, "Ge112": 1.36, "I114": -0.28}, "gap_eV": {"r²SCAN+rVV10": 3.12, "HSE06-D3(BJ)": 3.88}, "band_edges_from_the_vacuum_eV": {"r²SCAN+rVV10": {"highest_filled": -7.14, "lowest_empty": -4.02}, "HSE06-D3(BJ)": {"highest_filled": -7.61, "lowest_empty": -3.73}}, "dipole_e_Å": 0.23}, {"state": "the arriving gas", "is": "a molecule of NH₃", "lengths_Å": {"N116–H117": 1.01}, "stiff_vibrations_per_cm": [1663, 1665, 3449, 3570, 3574], "bonded_neighbours_Å": {"N116": "H118 1.01, H117 1.01, H119 1.01", "H117": "N116 1.01"}, "bader_charges_e": {"N116": -1.23, "H117": 0.41}, "homo_lumo_gap_eV": {"r²SCAN+rVV10": 6.21, "HSE06-D3(BJ)": 6.75}}, {"state": "the adsorbed complex", "is": "a minimum off the path, the lowest that was found with the gas whole, which may lie at another site", "energy_eV": -0.73, "lengths_Å": {"N116–H117": 1.02, "N116–H102": 1.67, "H119–O107": 2.24}, "stiff_vibrations_per_cm": [1650, 1670, 2765, 3415, 3521, 3565], "bonded_neighbours_Å": {"H102": "O105 1.02", "O107": "H110 0.96, Si83 1.63", "N116": "H118 1.01, H117 1.02, H119 1.02", "H117": "N116 1.02", "H119": "N116 1.02"}, "bader_charges_e": {"H102": 0.68, "O107": -1.48, "N116": -1.28, "H117": 0.45, "H119": 0.47, "sum over the atoms from the gas": 0.07}, "gap_eV": {"r²SCAN+rVV10": 3.09, "HSE06-D3(BJ)": 3.86}, "dipole_e_Å": 0.28}, {"state": "the path's start", "is": "a minimum", "energy_eV": -0.58, "lengths_Å": {"Ge112–N116": 2.1, "H117–O105": 1.86, "H102–I114": 3.05, "N116–H117": 1.03, "O105–H102": 0.97, "Ge112–I114": 2.61}}, {"state": "saddle 1", "is": "a saddle", "energy_eV": -0.14, "lengths_Å": {"Ge112–N116": 1.98, "H117–O105": 1.79, "H102–I114": 2.39, "N116–H117": 1.05, "O105–H102": 0.99, "Ge112–I114": 3.46}, "angles_deg": {"H117–N116–Ge112": 109, "I114–Ge112–N116": 69, "N116–H117–O105": 164, "H102–O105–H117": 85, "O105–H102–I114": 152, "Ge112–I114–H102": 82}, "stiff_vibrations_per_cm": [1360, 1572, 1638, 3010, 3226, 3381, 3475], "bonded_neighbours_Å": {"H102": "O105 0.99", "O105": "H102 0.99, Si81 1.63", "Ge112": "O98 1.75, N116 1.98, I113 2.50, I115 2.53", "I114": "none", "N116": "H118 1.02, H119 1.02, H117 1.05, Ge112 1.98", "H117": "N116 1.05"}, "bader_charges_e": {"H102": 0.65, "O105": -1.5, "Ge112": 1.58, "I114": -0.66, "N116": -1.39, "H117": 0.59}, "gap_eV": {"r²SCAN+rVV10": 1.78, "HSE06-D3(BJ)": 2.49}, "dipole_e_Å": 0.01}, {"state": "intermediate 1", "is": "a minimum", "energy_eV": -0.36, "lengths_Å": {"Ge112–N116": 1.94, "H117–O105": 2.0, "H102–I114": 2.49, "N116–H117": 1.03, "O105–H102": 0.99, "Ge112–I114": 4.37}}, {"state": "intermediate 2", "is": "a minimum", "energy_eV": -0.4, "lengths_Å": {"Ge112–N116": 1.95, "H117–O105": 1.6, "H102–I114": 2.44, "N116–H117": 1.07, "O105–H102": 1.0, "Ge112–I114": 5.44}, "stiff_vibrations_per_cm": [1420, 1606, 1668, 2614, 3072, 3305, 3488], "bonded_neighbours_Å": {"H102": "O105 1.00", "O105": "H102 1.00, Si81 1.64", "Ge112": "O98 1.74, N116 1.95, I113 2.46, I115 2.47", "I114": "none", "N116": "H118 1.02, H119 1.03, H117 1.07, Ge112 1.95", "H117": "N116 1.07"}, "bader_charges_e": {"H102": 0.65, "O105": -1.5, "Ge112": 1.59, "I114": -0.74, "N116": -1.4, "H117": 0.59}, "gap_eV": {"r²SCAN+rVV10": 1.42, "HSE06-D3(BJ)": 2.14}, "dipole_e_Å": 0.09}, {"state": "saddle 2", "is": "a saddle", "energy_eV": 0.01, "lengths_Å": {"Ge112–N116": 1.85, "H117–O105": 1.02, "H102–I114": 1.76, "N116–H117": 1.65, "O105–H102": 1.46, "Ge112–I114": 5.25}, "angles_deg": {"H117–N116–Ge112": 113, "I114–Ge112–N116": 69, "N116–H117–O105": 175, "H102–O105–H117": 110, "O105–H102–I114": 172, "Ge112–I114–H102": 46}, "stiff_vibrations_per_cm": [1564, 2686, 3388, 3515], "bonded_neighbours_Å": {"H102": "I114 1.76", "O105": "H117 1.02, Si81 1.64", "Ge112": "O98 1.76, N116 1.85, I113 2.49, I115 2.50", "I114": "H102 1.76", "N116": "H118 1.02, H119 1.02, Ge112 1.85", "H117": "O105 1.02"}, "bader_charges_e": {"H102": 0.26, "O105": -1.46, "Ge112": 1.65, "I114": -0.33, "N116": -1.37, "H117": 0.69}, "gap_eV": {"r²SCAN+rVV10": 3.31, "HSE06-D3(BJ)": 4.09}, "dipole_e_Å": 0.05}, {"state": "the path's end", "is": "a minimum", "energy_eV": 0.0, "lengths_Å": {"Ge112–N116": 1.84, "H117–O105": 1.0, "H102–I114": 1.68, "N116–H117": 1.71, "O105–H102": 1.73, "Ge112–I114": 5.38}, "stiff_vibrations_per_cm": [1562, 1718, 2955, 3399, 3523], "bonded_neighbours_Å": {"H102": "I114 1.68", "O105": "H117 1.00, Si81 1.62", "Ge112": "O98 1.76, N116 1.84, I113 2.49, I115 2.50", "I114": "H102 1.68", "N116": "H118 1.02, H119 1.02, Ge112 1.84", "H117": "O105 1.00"}, "bader_charges_e": {"H102": 0.14, "O105": -1.49, "Ge112": 1.65, "I114": -0.16, "N116": -1.37, "H117": 0.69}, "gap_eV": {"r²SCAN+rVV10": 3.64, "HSE06-D3(BJ)": 4.43}, "dipole_e_Å": 0.16}, {"state": "the surface after the step", "is": "a minimum", "lengths_Å": {"Ge112–N116": 1.83, "H117–O105": 0.98, "N116–H117": 1.82}, "stiff_vibrations_per_cm": [1560, 3298, 3413, 3537], "bonded_neighbours_Å": {"O105": "H117 0.98, Si81 1.60", "Ge112": "O98 1.76, N116 1.83, I113 2.50, I115 2.50", "N116": "H118 1.02, H119 1.02, Ge112 1.83", "H117": "O105 0.98"}, "bader_charges_e": {"O105": -1.54, "Ge112": 1.66, "N116": -1.39, "H117": 0.71}, "gap_eV": {"r²SCAN+rVV10": 3.91, "HSE06-D3(BJ)": 4.69}, "band_edges_from_the_vacuum_eV": {"r²SCAN+rVV10": {"highest_filled": -7.04, "lowest_empty": -3.14}, "HSE06-D3(BJ)": {"highest_filled": -7.52, "lowest_empty": -2.83}}, "dipole_e_Å": 0.17}, {"state": "the leaving gas", "is": "a molecule of HI", "lengths_Å": {"H102–I114": 1.61}, "stiff_vibrations_per_cm": [2343], "bonded_neighbours_Å": {"H102": "I114 1.61", "I114": "H102 1.61"}, "bader_charges_e": {"H102": -0.04, "I114": 0.04}, "homo_lumo_gap_eV": {"r²SCAN+rVV10": 5.61, "HSE06-D3(BJ)": 6.2}}]}, "structures": {"about": "Positions in Å of the reacting groups and the atoms that hold them, with the vacuum along +z. The slab is periodic in its plane, so two bonded atoms may be printed a cell apart. The minima and saddles are r²SCAN+rVV10's."}, "run_times": ["search for the lowest product with the learned potential PET-MAD and D3(BJ), 2 runs (117 to 119 atoms): 547 to 794 s each on 16 vCPUs (AMD EPYC, Intel Xeon).", "first guesses at the step's saddles with the learned potential PET-MAD and D3(BJ), 2 runs (117 to 119 atoms): 468 to 629 s each on 16 vCPUs (AMD EPYC).", "relaxations with a learned potential, and not DFT, 3 runs (115 to 119 atoms): 29 to 72 s each on one shared H100.", "checks of the proposed structures with the learned potential PET-MAD and D3(BJ), 3 runs (117 to 119 atoms): 48 to 243 s each on 8 vCPUs (AMD EPYC, Intel Xeon).", "search for the step's paths with the learned potential PET-MAD and D3(BJ) (119 atoms): 8,102 s on 16 vCPUs (AMD EPYC).", "searches for saddles and their ends with a learned potential, and not DFT, 3 runs (119 atoms): 20 to 374 s each on one shared H100.", "single points of a molecule or a capped cluster in HSE06-D3(BJ), ωB97M-V, r²SCAN+rVV10, in a triple-zeta basis, in PySCF, 4 runs (2 to 14 atoms): 7 to 175 s each on 8 vCPUs (Intel Xeon).", "CCSD(T) of a molecule or a capped cluster in a triple-zeta basis, with MP2 in a quadruple-zeta one, in PySCF, 2 runs (12 to 14 atoms): 972 to 3,387 s each on 16 vCPUs (AMD EPYC).", "CCSD(T) of a molecule or a capped cluster in a triple-zeta basis, with MP2 in a quadruple-zeta one, in PySCF, 2 runs (2 to 4 atoms): 7 to 11 s each on 8 vCPUs (Intel Xeon).", "single points of a molecule or a capped cluster in HSE06-D3(BJ), ωB97M-V, r²SCAN+rVV10, in a triple-zeta basis, in PySCF, 5 runs (16 atoms): 140 to 197 s each on 16 vCPUs (AMD EPYC, Intel Xeon).", "CCSD(T) of a molecule or a capped cluster in a triple-zeta basis, with MP2 in a quadruple-zeta one, in PySCF, in which at least one calculation stopped for want of memory, 5 runs (16 atoms): 78 to 124 s each on 16 vCPUs (AMD EPYC, Intel Xeon).", "CCSD(T) of a molecule or a capped cluster in a triple-zeta basis, with MP2 in a quadruple-zeta one, in PySCF, 5 runs (16 atoms): 1,923 to 2,704 s each on 32 vCPUs (AMD EPYC, Intel Xeon)."]}